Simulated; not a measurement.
{"formula": "CuIn2PS2", "space_group": "I-4m2", "property": "surface energy and band edges", "of": {"face": "(1 0 0)", "termination": "CuIn2PS2, with CuIn2PS2 at 2.02 Å beneath it as cut"}, "method": {"name": "r²SCAN on a slab, with HSE06 for the band edges that are marked so", "program": "dft", "known_error": "In our tests on ten faces, ionisation energies were on average 0.4 eV off in HSE06 and 0.8 in r²SCAN, and up to 1.1 and 1.7 too low (MgO), and seven faces' affinities 0.3 and 0.4 eV off on average, and up to 0.9 and 1.2; the surface energy is untested."}, "notes": ["The band edges given are the crystal's own.", "The surface stress is rough: in our test on one face of a metal, it went from 0.8 to 1.9 N/m with the mesh and the thickness.", "The cut breaks 3.0 Cu–S (2.33 Å), 3.0 In–P (2.53 Å) and 3.0 In–S (2.51 Å) bonds per nm², for the two new faces together.", "The slab is bare and stoichiometric. A learned potential (PET-OMat) chose its cut and starting positions, from which r²SCAN relaxed it, with its middle held. A reconstruction may have been missed.", "The remaining notes are on the crystal's structure and ground state.", "r²SCAN puts Cu's and Ag's filled d levels too high, so such a compound's gap is typically 0.6 to 1.1 eV too narrow, and can close."], "caution": "Some of these results are doubtful; see the notes after them.", "values": {"surface_energy_J_per_m2": 0.63, "ionisation_energy_eV": 4.92, "electron_affinity_eV": 4.7, "ionisation_energy_hse06_eV": 5.52, "electron_affinity_hse06_eV": 4.54, "work_function_eV": 4.49, "gap_at_face_eV": 0.0, "tensile_surface_stress_averaged_over_directions_N_per_m": 0.3, "outer_atoms_move_out_from_slab_middle_A": {"Cu": -0.53, "In": -0.46, "P": 0.34, "S": {"least": 0.06, "greatest": 0.19}}}, "structure": {"cell": {"a": 4.039, "c": 16.707}, "sites": [["Cu", "2a", 0, 0, 0], ["In", "4e", 0, 0, 0.3409], ["P", "2c", 0, 0.5, 0.25], ["S", "4f", 0, 0.5, 0.5699]], "relaxed_in": "r²SCAN", "starting_structure": "a calculated one, made by putting other elements into a structure from the Materials Project or the Crystallography Open Database and relaxing it with the learned potential PET-OMat", "slab": {"atoms": 54, "thickness_A": 18.2, "surface_cell": {"a": 4.04, "b": 16.71, "gamma": 90.0}}}, "ground_state": {"method": "r²SCAN", "program": "dft", "energy_above_hull_meV_per_atom": 16, "magnetic_order": "none"}, "notes_on_the_results": {"notes": ["The face has states of its own at the Fermi level. Moments or a larger reconstruction could open a gap and lower the energy.", "In the slab's middle the Fermi level lies 0.2 eV above the crystal's gap. In a thick crystal, charge would pass between the face and the inside and bend the bands, so the ionisation energy and the affinity may be too high by about as much.", "HSE06 was run on a mesh that is coarse for a slab with no gap, so its band edges are less sure."]}, "run_times": {"this_property": ["The learned potential PET-OMat, first guess at the structure, which DFT may not use (6 atoms): 8 s on 4 vCPUs (AMD EPYC).", "The learned potential PET-OMat, screening and relaxations of candidate slabs, 3 runs (at most 128 atoms): from 29 s (1 face) to 5.8 min (13 faces) on 16 vCPUs, summing to 7.2 min.", "r²SCAN relaxation in a fixed cell, 7 runs (cell with vacuum): from 16 s (24 atoms, 16 k-points, 4 steps) to 1.9 min (54 atoms, 12 k-points, 7 steps) on 16 vCPUs (AMD EPYC), summing to 6.2 min.", "r²SCAN single point, 7 runs: from 16 s (24 atoms, 9 k-points, cell with vacuum) to 69 s (36 atoms, 10 k-points, cell with vacuum) on 4 vCPUs (AMD EPYC), summing to 3.6 min.", "r²SCAN single point, 6 runs: from 18 s (36 atoms, 25 k-points, cell with vacuum) to 2.6 min (54 atoms, 56 k-points, cell with vacuum) on 16 vCPUs (AMD EPYC), summing to 6.0 min.", "r²SCAN single point with band energies, 3 runs (cell with vacuum): from 45 s (36 atoms, 25 k-points, bands at 28 k-points) to 3.8 min (54 atoms, 56 k-points, bands at 21 k-points) on 16 vCPUs (AMD EPYC), summing to 6.3 min.", "r²SCAN single point with band energies (6 atoms, 147 k-points, bands at 1 k-point): 7 s on 4 vCPUs (AMD EPYC).", "HSE06 single point with band energies, 2 runs (6 atoms, 147 k-points): 25 s (bands at 1 k-point) and 25 s (bands at 3 k-points) on 16 vCPUs (AMD EPYC).", "HSE06 single point, 4 runs: from 17 s (6 atoms, 147 k-points) to 33 min (36 atoms, 6 k-points, cell with vacuum) on 16 vCPUs (AMD EPYC), summing to 67 min.", "Together these used 25 vCPU-hours.", "These runs were for 3 cuts of its faces together."]}}